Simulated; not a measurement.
{"formula": "Ba3ErSb3", "space_group": "C2/c", "property": "band gap", "method": {"name": "HSE06, without phonons or spin–orbit coupling, but for the values that name the coupling", "program": "our DFT code", "known_error": "In our tests on six semiconductors with 4f electrons in the core, HSE06's gap was narrower than the measured one, mostly an edge of absorption, by 0.35 eV on average and by up to 0.6."}, "notes": ["Real 4f levels can lie within the gap, and absorb light below it.", "Coordinates of k are in the reciprocal axes of the conventional cell.", "The remaining notes are on the crystal's structure and ground state.", "Er is calculated as trivalent, with its 4f electrons held in the core, so their moment and levels are left out. Its PAW file is pslibrary's, regenerated with an added f projector that was set by agreement with VASP.", "The ground state's values with spin–orbit coupling are our DFT code's without it, plus the changes that VASP finds in r²SCAN, since our DFT code can't add it with our PAW files that hold 4f electrons in the core."], "structure": {"cell": {"a": 10.581, "b": 13.56, "c": 8.581, "beta": 119.75}, "sites": [["Ba", "4a", 0, 0, 0], ["Ba", "8f", 0.1666, 0.2931, 0.1966], ["Er", "4e", 0, 0.559, 0.25], ["Sb", "4e", 0, 0.7859, 0.25], ["Sb", "8f", 0.2001, 0.4328, 0.5704]], "relaxed_in": "r²SCAN+rVV10", "starting_structure": "a guess, made by putting other elements into another crystal's structure, and relaxing or resizing it with learned potentials"}, "values": {"band_gap_eV": 0.67, "gap_type": "indirect", "valence_top_at": "Γ", "conduction_bottom_at": "zone-boundary point k = (0, 1, 0)", "least_direct_gap_eV": 0.91, "least_direct_gap_at": "Γ", "band_gap_with_spin_orbit_eV": 0.61, "least_direct_gap_with_spin_orbit_eV": 0.86}, "ground_state": {"method": "r²SCAN+rVV10", "program": "our DFT code", "energy_above_hull_meV_per_atom": 0, "band_gap_eV": 0.46, "band_gap_with_spin_orbit_eV": 0.41, "magnetic_order_without_4f_moments": "none"}, "notes_on_the_results": {"notes": ["The gap with spin–orbit coupling is HSE06's, less the 0.06 eV that the coupling takes from the gap in VASP's r²SCAN on this structure. That is only an estimate. The least direct gap with it is estimated in the same way. The coupling can't be added in our DFT code, since our PAW files with 4f electrons in the core are only scalar-relativistic."]}, "run_times": {"this_property": ["Our DFT code, HSE06 single point with band energies (14 atoms, 36 k-points, bands at 4 k-points): 4.1 min on 32 vCPUs (Intel Xeon)."]}}